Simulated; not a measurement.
{"formula": "RbAuI2Br6", "space_group": "P-1", "property": "relaxed structure and formation energy", "method": {"name": "r²SCAN+rVV10", "program": "dft"}, "notes": ["The values with spin–orbit coupling rest on a further run, with no atom moved. All the others leave it out.", "The hull is built from a list of measured and predicted phases of these elements, in the same method. Most of those were relaxed by a learned potential and then loosely by DFT, which in a few left the potential's cell as it was.", "In our tests the cohesive energies of 22 transition metals missed by 0.4 eV per atom on average, and a compound carries its elements' errors in proportion.", "A label such as Br1 counts that element's sites, in the structure's order.", "The formation energy is relative to bcc Rb, fcc Au, solid I₂ and solid Br₂.", "Our list of phases has no other structure of this formula, so none was compared."], "caution": "Some of these results are doubtful; see the notes after them.", "values": {"formation_energy_eV_per_atom": -0.486, "energy_above_hull_meV_per_atom": 55, "cohesive_energy_eV_per_atom": 2.13, "band_gap_eV": 1.01, "gap_is_direct": false, "least_direct_gap_eV": 1.1, "density_g_per_cm3": 4.57, "volume_Å3_per_atom": 36.93, "magnetic_order": "none", "formation_energy_with_spin_orbit_eV_per_atom": -0.488, "band_gap_with_spin_orbit_eV": 0.94, "least_direct_gap_with_spin_orbit_eV": 1.02, "dimensions_of_bonding": 3, "is_polar": false, "nearest_neighbours_Å": {"Au–Br": 2.45, "I–Br": 2.62, "Rb–Br": 3.39}, "neighbours": {"Rb": "6 Br (2 at 3.39, 2 at 3.58 and 2 at 3.61 Å) and 2 I at 3.61 Å", "Au": "4 Br at 2.45 Å [AuBr₄ square, angles 87 to 93°]", "I": "2 Br at 2.62 and 2.84 Å (173° apart) and 1 Rb at 3.61 Å", "Br1": "1 Au at 2.45 Å and 1 I at 2.84 Å (Au–Br–I 112°)", "Br2": "1 Au at 2.45 Å and 1 Rb at 3.39 Å", "Br3": "1 I at 2.62 Å and 2 Rb at 3.58 and 3.61 Å"}, "lowest_mixture_of_other_formulas": [{"formula": "RbAuBr4", "space_group": "P2_1/c", "share_of_atoms": 0.6, "formation_energy_eV_per_atom": -0.855, "structure_is_from": "the Materials Project"}, {"formula": "IBr", "space_group": "Cmcm", "share_of_atoms": 0.4, "formation_energy_eV_per_atom": -0.07, "structure_is_from": "the Materials Project"}], "energy_above_that_mixture_meV_per_atom": 55}, "structure": {"cell": {"a": 6.002, "b": 7.127, "c": 9.732, "alpha": 108.4, "beta": 95.73, "gamma": 106.96}, "sites": [["Rb", "1a", 0, 0, 0], ["Au", "1g", 0, 0.5, 0.5], ["I", "2i", 0.3038, 0.7316, 0.1666], ["Br", "2i", 0.207, 0.8201, 0.4559], ["Br", "2i", 0.2292, 0.3016, 0.3623], ["Br", "2i", 0.3795, 0.6906, 0.8997]], "relaxed_in": "r²SCAN+rVV10", "before_relaxation": {"source": "a calculated one from the Alexandria database", "space_group": "P-1", "cell": {"a": 6.129, "b": 7.599, "c": 10.493, "alpha": 108.81, "beta": 91.41, "gamma": 106.05}, "sites": [["Rb", "1a", 0, 0, 0], ["Au", "1g", 0, 0.5, 0.5], ["I", "2i", 0.2966, 0.7324, 0.1777], ["Br", "2i", 0.184, 0.7999, 0.4465], ["Br", "2i", 0.213, 0.3059, 0.3456], ["Br", "2i", 0.4021, 0.706, 0.9314]]}}, "notes_on_the_results": {"notes": ["DFT reaches this structure both by itself and after a learned potential has taken the relaxation's first steps. No distortion of lower symmetry was looked for, except any that an order of spins or orbitals brings, so the crystal may be unstable against one.", "No moments survive from a start with parallel spins.", "The band gap is indirect, from a point near k = (−0.38, 0.11, 0.24) to a point near k = (0.34, −0.34, 0.37). The least direct gap lies at a point near k = (0.28, −0.3, 0.28). Here k is in the reciprocal axes of the conventional cell.", "In our tests on compounds of Rh, Ir, Pd, Pt or Au with oxygen or a halogen, so narrow a gap in r²SCAN+rVV10 was typically 45 to 65% narrower than HSE06's, which may itself be too wide."], "on_the_method": {"known_error": "On compounds with a large volume per atom in our tests, it missed measured formation enthalpies by 0.06 eV per atom and volumes by 1.7% on average. Its competing phases and elements may have used any of our builds. Put on one zero, their energies agreed within 0.13 meV per atom in nine of ten, but about one magnetic run in fifty ended in another state."}}, "run_times": {"relaxation_and_ground_state": ["The learned potential PET-MAD, first guess at the structure, which DFT may not use (10 atoms): 11 s on 4 vCPUs (Intel Xeon).", "r²SCAN+rVV10 single point, 2 runs (10 atoms): 20 s (18 k-points) and 36 s (24 k-points, spin-polarised) on 4 vCPUs (Intel Xeon).", "r²SCAN+rVV10 single point (10 atoms, 24 k-points, spin-polarised): 4 s on 16 vCPUs (AMD EPYC).", "r²SCAN+rVV10 relaxation, 5 runs (10 atoms): from 6 s (18 k-points, 2 steps) to 19 s (24 k-points, 11 steps) on 16 vCPUs, summing to 55 s.", "r²SCAN+rVV10 single point with band energies, 2 runs (10 atoms, 30 k-points): 4 s (bands at 40 k-points) and 9 s (bands at 103 k-points) on 16 vCPUs.", "r²SCAN+rVV10 single point with band energies (10 atoms, 30 k-points, bands at 15 k-points): 16 s on 4 vCPUs (Intel Xeon).", "r²SCAN+rVV10+SOC single point with band energies (10 atoms, 18 k-points, bands at 14 k-points): 5 s on 16 vCPUs (AMD EPYC).", "Together these used 26 vCPU-minutes."]}}